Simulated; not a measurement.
{"formula": "YPd6Al", "space_group": "P4/mmm", "property": "Bader charges", "method": {"name": "r²SCAN, with Bader's analysis of the density", "program": "our DFT code", "known_error": "In our tests on over 100 crystals, our DFT code's and VASP's mean charges of an element differed by 0.01 e in the median, and by about 0.3 e at most, in perchlorates, where our DFT code's match a calculation with all the electrons."}, "notes": ["Sites are numbered by element in the order of the structure's list, and are given only where an element's atoms differ by 0.05 e or more.", "A Bader charge is not an oxidation state: in a salt it's usually smaller, and in an alloy it also counts how the atoms share the space.", "Our own script averages the atoms' charges, and gives any maximum of the density on a bond between two like atoms of a non-metal or metalloid to those atoms.", "Electrons between the atoms, as in an electride, count as an atom's unless the density has a maximum there."], "values": {"mean_charges_e": {"Y": 1.73, "Pd": -0.57, "Al": 1.68}, "charges_of_unlike_sites_e": {"Pd1": -0.6, "Pd2": -0.37, "Pd3": -0.61}, "mean_basin_volumes_Å3": {"Y": 13.1, "Pd": 17.7, "Al": 7.6}}, "structure": {"cell": {"a": 4.038, "c": 7.783}, "sites": [["Y", "1a", 0, 0, 0], ["Pd", "1c", 0.5, 0.5, 0], ["Pd", "1d", 0.5, 0.5, 0.5], ["Pd", "4i", 0, 0.5, 0.2701], ["Al", "1b", 0, 0, 0.5]], "relaxed_in": "r²SCAN", "starting_structure": "a calculated one from the Alexandria database"}, "ground_state": {"method": "r²SCAN", "program": "our DFT code", "energy_above_hull_meV_per_atom": 31, "magnetic_order": "none"}, "run_times": {"this_property": ["Our DFT code, r²SCAN single point with Bader charges (8 atoms, 720 k-points): 23 s on 4 vCPUs (AMD EPYC)."]}}